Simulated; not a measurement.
{"formula": "TlGdSe2", "space_group": "R-3m", "property": "Mössbauer parameters", "of": {"nucleus": "155Gd"}, "method": {"name": "r²SCAN+rVV10", "program": "dft", "known_error": "In our tests its isomer shifts missed 17 measured ones by 0.02 mm/s on average, of a range of 0.7."}, "notes": ["The parameters are for atoms at rest. Velocities are for the γ ray of 86.5 keV. The coupling is eQVzz, for the ground level's tabulated quadrupole moment Q of +1270 mb (Stone, IAEA, INDC(NDS)-0833, 2021).", "The isomer shift is against a source in SmPd₃, from the density at the nucleus by a straight line that is fitted to the measured shifts of 17 sites. Thirteen of those sites are in closely related silicides, and none is in an oxide. In our tests on three metals, Vzz was 0.4 to 1.6 times the measured one.", "Spin–orbit coupling is left out, which can move the gradients at and beside Tl and Gd. In our tests it moved some heavy elements' by next to nothing, and Bi's in Bi₂Se₃ by over half.", "The gradients are those of the magnetic state, whose order, uneven filling of the orbitals or slight distortion can give a site a gradient or an asymmetry that the structure's symmetry forbids.", "The remaining notes are on the crystal's structure and ground state.", "The gap in r²SCAN+rVV10 is typically 20 to 30% too narrow, by our tests.", "r²SCAN+rVV10 can choose the wrong magnetic order, or give one to a crystal that really has none."], "caution": "The crystal's structure or ground state is in some doubt; see the notes after the results.", "structure": {"cell": {"a": 4.182, "c": 23.038}, "sites": [["Tl", "3a", 0, 0, 0], ["Gd", "3b", 0, 0, 0.5], ["Se", "6c", 0, 0, 0.236]], "relaxed_in": "r²SCAN+rVV10", "starting_structure": "a calculated one from the Materials Project"}, "values": {"sites": {"Gd": {"isomer_shift_mm_per_s": 0.52, "quadrupole_coupling_mm_per_s": 0.98, "Vzz_1e21_V_per_m2": 2.22, "asymmetry": 0.06, "Vzz_axis": "along c"}}}, "ground_state": {"method": "r²SCAN+rVV10", "program": "dft", "energy_above_hull_meV_per_atom": 0, "magnetic_order": "antiferromagnetic"}, "notes_on_the_results": {"notes": ["No hyperfine field is given, since in our tests at Eu and Gd its contact part was 3 to 8 times the whole measured field.", "The remaining notes are on the crystal's structure and ground state.", "In rougher runs, whose k-points may differ, another magnetic order has nearly the lowest one's energy, and a gap in r²SCAN+rVV10 that is about 0.5 eV wider."]}, "run_times": {"this_property": ["r²SCAN+rVV10 single point with electric field gradients (8 atoms, 196 k-points, spin-polarised): 25 s on 16 vCPUs (AMD EPYC)."]}}